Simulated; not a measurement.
{"formula": "KClO3", "space_group": "Pnma", "property": "large polarons", "method": {"name": "r²SCAN, by Fröhlich's model and Feynman's solution of it, from the band masses, the Born charges and the vibrations at Γ", "program": "dft", "known_error": "In our tests on six simple semiconductors and halides, the electrons' coupling lay within 20% of the value that follows from measurements in five (listed by Devreese, arXiv:cond-mat/0004497) and was half of it in CuCl (whose measured phonon we took from memory), and holes, edges of d or f bands and compounds of Pb, Bi or Po weren't tested."}, "notes": ["Masses are in electron masses, at the polar phonons' energy from each band edge, and α is the Fröhlich coupling. The model leaves out short-range forces, which can trap a carrier whatever its α.", "Here k is in the reciprocal vectors of the cell that is given.", "The remaining notes are on the crystal's structure and ground state.", "The gap in r²SCAN is typically 20 to 30% too narrow, by our tests."], "caution": "Some of these results are doubtful; see the notes after them.", "values": {"electron_frohlich_coupling": 9.88, "electron_polaron_binding_meV": null, "electron_polaron_mass_m_e": null, "hole_frohlich_coupling": 18.2, "hole_polaron_binding_meV": null, "hole_polaron_mass_m_e": null, "mean_longitudinal_polar_phonon_meV": 33}, "structure": {"cell": {"a": 13.143, "b": 5.571, "c": 4.654}, "sites": [["K", "4c", 0.1447, 0.25, 0.0177], ["Cl", "4c", 0.4129, 0.25, 0.9738], ["O", "4c", 0.4409, 0.25, 0.6631], ["O", "8d", 0.1527, 0.5351, 0.5212]], "relaxed_in": "r²SCAN", "starting_structure": "a calculated one from the Materials Project"}, "ground_state": {"method": "r²SCAN", "program": "dft", "energy_above_hull_meV_per_atom": 105, "magnetic_order": "none"}, "notes_on_the_results": {"notes": ["ε∞ is 2.24 and ε₀ is 4.56, and 1/ε∞ − 1/ε₀, as a mean over directions, is 0.227. The longitudinal polar modes that screen most lie between 19 and 128 meV. One mean stands for them only roughly.", "Electrons, at a point near k = (0.01, 0.31, 0.46): the conductivity mass is 3.0, and α uses ⟨√m⟩² = 4.0, over 2 bands. Summed over the polar modes, α is 9.88, and with a mean phonon of 33 meV the length √(ħ/2mω) is 5.4 Å. The polaron is bound by 434 meV, and its mass is 940. With the band's anisotropy, the coupling is taken to add to the polaron's mass as α = 12.24 would in a round band. The bands' mixing, which is left out, would make the polaron heavier. By direction and band, the masses run from about 1.2 to 42 or more, so one mass stands for them only roughly. The polaron's binding and mass count as no value, since so strongly coupled a carrier may well trap itself and hop, which a large polaron's model doesn't describe.", "Holes, at a point near k = (0, 0.45, 0.48): the conductivity mass is 7.4, and α uses ⟨√m⟩² = 13, over 4 bands. Summed over the polar modes, α is 18.21, and with a mean phonon of 33 meV the length √(ħ/2mω) is 3.0 Å. The polaron is bound by 1240 meV, and its mass is 26000. With the band's anisotropy, the coupling is taken to add to the polaron's mass as α = 21.02 would in a round band. The bands' mixing, which is left out, would make the polaron heavier. By direction and band, the masses run from about 3.5 to 470 or more, so one mass stands for them only roughly. The polaron's binding and mass count as no value, since so strongly coupled a carrier may well trap itself and hop, which a large polaron's model doesn't describe."]}, "run_times": {"this_property": ["r²SCAN DFPT Γ-point phonons, permittivity and Born charges with their ground state (20 atoms, 24 k-points, further k-points of its own for the field's response): 47 s on 16 vCPUs (Intel Xeon).", "r²SCAN single point with band energies, 2 runs (20 atoms, 24 k-points): 31 s (bands at 204 k-points) and 58 s (bands at 393 k-points) on 16 vCPUs (Intel Xeon).", "r²SCAN single point with band energies, 8 runs (20 atoms, 24 k-points): from 10 s (bands at 1 k-point) to 14 s (bands at 10 k-points) on 4 vCPUs (Intel Xeon), summing to 99 s.", "Together these used 43 vCPU-minutes."]}}